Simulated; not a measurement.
{"formula": "Ti5Ga2Ge", "space_group": "I4/mcm", "property": "orbital make-up of the electronic states", "method": {"name": "r²SCAN, with Löwdin's projections of the states", "program": "our DFT code", "known_error": "In our tests on 61 crystals, our DFT code and VASP agreed within 0.05 eV on a centre and 1 point on a share nine times in ten, but another choice of orbitals often changes a share by 10 to 60% of itself, and typically moves a centre by 0.1 eV, or by 0.3 for an early metal's d and 0.7 for a metal's p."}, "notes": ["Our DFT code projects the states on free atoms' orbitals, made orthogonal by Löwdin's method, and our own script averages over energy, so counts and shares are approximate.", "A shell's centre is the mean energy of the middle 80% of its filled states, over all its element's atoms, and its marks are the means around their 10% and 90% points. Its count includes its share of the bonds, so a formally empty shell has one too.", "Energies are from the Fermi level, and states are counted down to −17 eV. A shell may have gaps between its marks, so its centre is a mean and needn't be a level. Weight in a distant band can pull a mark far out, and the centre too.", "Densities of states are of both spins, and are converged to about 5%, except beside narrow peaks and in dips. Those at the Fermi level are averaged over about 0.1 eV, so beside a steep edge they take in its tail.", "The rest of the states lies in shells that aren't named, such as most elements' outer s, or in no orbital, as between the atoms. Most metals' empty p shells aren't projected on, so their neighbours' counts and shares take in part of that weight.", "The remaining notes are on the crystal's structure and ground state.", "r²SCAN can give a metal moments that are too large, or that the real one lacks, and can choose the wrong order."], "structure": {"cell": {"a": 6.742, "c": 11.545}, "sites": [["Ti", "4c", 0, 0, 0], ["Ti", "16l", 0.1655, 0.6655, 0.1539], ["Ga", "8h", 0.3678, 0.8678, 0], ["Ge", "4a", 0, 0, 0.25]], "relaxed_in": "r²SCAN", "starting_structure": "a calculated one from the Alexandria database"}, "values": {"filled_shells": {"Ti 3d": {"electrons_per_atom": 2.9, "centre_eV": -1.48, "lower_mark_eV": -4.2, "upper_mark_eV": -0.3}, "Ga 4s": {"electrons_per_atom": 1.2, "centre_eV": -6.83, "lower_mark_eV": -8.6, "upper_mark_eV": -3.4}, "Ga 4p": {"electrons_per_atom": 2.6, "centre_eV": -2.56, "lower_mark_eV": -6.1, "upper_mark_eV": -0.9}, "Ge 4s": {"electrons_per_atom": 1.4, "centre_eV": -9.16, "lower_mark_eV": -9.8, "upper_mark_eV": -6.6}, "Ge 4p": {"electrons_per_atom": 3.3, "centre_eV": -3.03, "lower_mark_eV": -4.6, "upper_mark_eV": -1.5}}, "states_at_the_fermi_level_per_eV_per_atom": 0.61, "mean_states_per_eV_per_atom_in_ranges_from_the_fermi_level": {"−1.5 to 0 eV": 0.9, "−0.3 to 0 eV": 0.63, "0 to 0.3 eV": 0.76, "0 to 1.5 eV": 0.82}, "shares_at_the_fermi_level_percent": {"Ti 3d": 85, "Ga 4p": 8, "Ge 4p": 1, "the rest": 5}, "states_at_the_fermi_level_per_eV_per_atom_of_its_element": {"Ti 3d": 0.83, "Ga 4s": 0.011, "Ga 4p": 0.18, "Ge 4s": 0.005, "Ge 4p": 0.072}}, "ground_state": {"method": "r²SCAN", "program": "our DFT code", "energy_above_hull_meV_per_atom": 55, "magnetic_order": "ferromagnetic"}, "notes_on_the_results": {"notes": ["Within 1.5 eV of the Fermi level the density of states, per eV and atom and averaged over about 0.1 eV, is highest (1.41) at −1.05 eV. It stays above half of that from −1.93 to −0.53 eV, which reaches beyond those 1.5 eV. Within 1.5 eV of the Fermi level it is lowest (0.61) at +0.05 eV."]}, "run_times": {"this_property": ["Our DFT code, r²SCAN single point with density of states (16 atoms, 6×6×6 k-mesh, 12×12×12 k-mesh for the density of states, spin-polarised): 1.8 min on 16 vCPUs (Intel Xeon)."]}}